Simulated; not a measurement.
{"material": "amorphous SiO₂/largely crystalline HfO₂ with an oxide layer of 50% Ac and 50% Zr", "family": "dipole layers between amorphous silica and largely crystalline hafnia", "design": {"dopant": "Zr", "codopant": "Ac", "share": 50}, "added_cations_1e14_per_cm2": {"Ac": 3.63, "Zr": 3.63}, "method": "Learned potentials made this structure. NEP89 quenched the two films, and PET-MAD relaxed them, and then, with every mass set to 25 u, melted the middle of the stack at 5000 K, held it at 3200 K for 4.5 ps, cooled it to 1400 K in 9 ps and then to 100 K, and relaxed it. r²SCAN at 500 eV (PAW, Γ point, dipole correction) then relaxed it for up to 12 steps, towards 0.12 eV/Å. Atoms tagged 0 stayed where the potentials put them, and those tagged 2 moved as one body. The undoped stacks' and crystalline oxides' values were calculated beforehand in the DFT code, with the same PAW files. A threshold shift is the vacuum step of a blank, which is the same stack with a layer of HfO₂, less this stack's.", "check_against_measurements": "This method missed its check: for six elements, differences between mean shifts were 0.32 V off, where 0.25 was allowed and predicting no change gives 0.44. That supports a large change's direction, and not its size. The other quantities are unchecked. No measured shift was compared for Ac. No measured shift was compared for Zr.", "limits": "There is no silicon channel, gate metal or fixed charge, and the layer was put at the interface by hand. The potentials have no explicit long-range electrostatics. PET-MAD's energies favour large dipoles more than r²SCAN's do, so it probably exaggerates differences between layers. The slab's free faces can set its gap. The melt's height is fixed by an assumed volume for each oxide, which the added thickness mostly repeats.", "note": "This is one small glass. Its step scatters from glass to glass by 0.6 to 1.2 V, depending on the layer, so only the mean of many is a prediction. A state's shares are as the DFT code divides it among the atoms, and another division would give other shares.", "zero_of_the_shifts": "The blank only adds HfO₂ to HfO₂, which should shift nothing, yet its vacuum step lies 0.26 ± 0.05 V from that of the stack with no layer, for an unknown cause. So the zero of these shifts is unsure by about that much, and those from the blank were mostly more negative than the measured ones.", "threshold_shift_of_all_cells_V": {"mean": -0.488, "standard_error": 0.071, "cells": 126, "mean_from_the_stack_with_no_layer": -0.225}, "r2SCAN": {"vacuum_step_hafnia_less_silica_eV": -2.291, "slab_gap_eV": 3.967, "highest_filled_state_shares": {"O": 0.94, "Si": 0.01, "Hf": 0.04, "Zr": 0.01, "Ac": 0.01}, "lowest_empty_state_shares": {"O": 0.39, "Si": 0.0, "Hf": 0.61, "Zr": 0.0, "Ac": 0.0}, "threshold_shift_V": 0.673, "largest_force_left_eV_per_angstrom": 0.102, "dopants": {"Ac": {"effective_coordination_number": 5.98, "oxygen_bond_angstrom": 2.535, "share_of_its_oxygens_on_Si": 0.24, "share_of_its_oxygens_on_Hf": 0.71}, "Zr": {"effective_coordination_number": 4.68, "oxygen_bond_angstrom": 2.039, "share_of_its_oxygens_on_Si": 0.44, "share_of_its_oxygens_on_Hf": 0.25}}, "Si_O_Si_bridges": 42, "oxygens_on_one_Si": 12, "O_O_bonds": 0}, "structure_from_the_learned_potentials": {"cell_angstrom": [10.5, 10.5, 30.0], "elements": "O O O O Si O Si O O O O O Si O O Si Si Si O Si Si O O O Si O Si O O Si O O O Si O O O O O Si Si O O Si O O O O O Si Si O O O O O O Si Si O Si O O O Si Si O O Si O O Si O O Hf Hf O O O O O O O O O Hf Hf O Hf O Hf Hf Hf Hf O O Hf O Hf O O O O O O O O Hf Hf O Hf Hf Hf O O O Hf O O O O O O Hf O Hf O O O O O O Hf Hf O O O Hf O O O O Hf Hf O O O Zr Zr Ac O O Zr O Ac O Ac Ac O Zr O O O O O O", "tags": "1011000011011110101110010000111011011111000100010111010000001110010100101121121211222112121112222122121112122222112222212112111112122121111222121111111111111111111111", "positions_angstrom": [[3.48, 8.869, 9.797], [8.443, 6.073, 8.026], [6.328, 4.399, 12.483], [7.364, 1.585, 11.132], [9.724, 2.888, 8.508], [2.887, 0.908, 8.212], [4.263, 3.494, 7.18], [10.034, 6.24, 6.016], [0.884, 9.375, 10.207], [6.898, 4.294, 15.58], [4.219, 4.968, 6.513], [9.604, 6.694, 10.446], [3.644, 1.659, 9.44], [4.76, 6.682, 10.884], [8.552, 5.862, 12.68], [7.697, 0.242, 6.037], [6.566, 0.398, 13.941], [8.454, 5.959, 6.393], [5.1, 1.291, 10.01], [8.821, 8.945, 14.048], [1.99, 7.474, 12.221], [3.634, 6.554, 8.375], [2.22, 6.694, 6.21], [9.934, 1.108, 12.086], [1.938, 1.7, 7.126], [7.77, 4.581, 5.803], [6.352, 8.117, 6.297], [4.83, 7.526, 6.153], [7.74, 4.921, 10.324], [6.187, 0.531, 10.934], [8.897, 3.372, 12.084], [3.028, 2.708, 6.424], [8.919, 8.859, 9.208], [8.965, 5.555, 9.457], [8.655, 2.882, 7.32], [9.374, 1.899, 9.694], [2.928, 6.83, 13.371], [2.239, 6.81, 10.745], [2.736, 0.878, 10.648], [8.907, 1.96, 11.212], [7.491, 9.409, 8.68], [9.236, 10.458, 5.594], [0.541, 7.594, 8.111], [2.403, 9.768, 10.672], [6.641, 9.567, 5.565], [3.904, 3.24, 8.772], [10.012, 4.357, 9.142], [6.685, 9.773, 10.053], [6.643, 8.289, 7.88], [3.603, 7.207, 9.885], [7.805, 4.609, 11.928], [9.469, 3.323, 15.318], [7.672, 0.173, 7.671], [2.366, 9.077, 12.163], [0.144, 10.117, 7.878], [0.609, 8.67, 5.71], [5.844, 3.1, 7.009], [0.024, 8.908, 8.959], [0.727, 7.261, 6.511], [7.322, 1.73, 5.485], [9.487, 7.031, 12.041], [7.29, 9.478, 14.399], [0.48, 7.086, 12.653], [1.306, 0.767, 5.953], [0.179, 10.134, 6.248], [8.227, 3.721, 16.285], [0.671, 2.4, 7.926], [8.845, 8.466, 12.49], [3.73, 6.478, 6.777], [7.495, 7.1, 5.751], [5.777, 0.207, 12.508], [7.357, 3.101, 6.392], [7.971, 6.774, 19.493], [3.901, 4.643, 14.179], [7.425, 7.07, 24.087], [1.128, 3.439, 20.457], [2.908, 2.544, 17.137], [8.572, 1.821, 24.515], [5.352, 5.258, 20.71], [8.899, 3.572, 22.702], [10.225, 1.925, 20.752], [0.091, 5.333, 20.733], [3.322, 5.317, 24.512], [0.925, 3.568, 22.509], [0.886, 8.82, 24.467], [1.085, 0.038, 20.329], [9.196, 1.972, 18.812], [8.574, 8.819, 24.515], [6.359, 3.338, 20.316], [6.173, 3.573, 22.502], [6.517, 10.175, 17.0], [3.546, 1.848, 18.956], [1.123, 7.252, 20.395], [7.425, 3.57, 24.088], [3.328, 8.824, 24.511], [6.132, 8.822, 24.456], [4.764, 8.823, 22.982], [2.26, 1.685, 20.586], [10.016, 8.821, 22.993], [3.327, 1.821, 24.511], [8.408, 9.385, 17.228], [3.644, 3.57, 22.694], [9.829, 10.186, 14.454], [1.363, 4.912, 15.916], [2.22, 8.895, 20.355], [3.648, 7.071, 22.702], [1.145, 1.922, 14.741], [4.764, 1.822, 22.981], [7.428, 0.069, 24.088], [0.883, 1.822, 24.47], [10.016, 1.822, 22.994], [2.178, 3.569, 24.092], [6.171, 10.477, 20.386], [10.229, 8.775, 20.903], [8.897, 7.074, 22.696], [6.128, 5.321, 24.459], [2.178, 7.07, 24.092], [6.174, 7.069, 22.5], [0.927, 7.073, 22.508], [5.302, 6.882, 18.701], [3.648, 0.073, 22.695], [5.487, 8.688, 16.505], [5.0, 1.769, 20.795], [2.182, 0.07, 24.093], [10.355, 1.471, 17.167], [6.24, 7.31, 20.413], [8.163, 3.96, 19.73], [2.222, 0.232, 18.528], [5.661, 0.745, 15.27], [0.88, 5.325, 24.46], [6.678, 9.193, 18.863], [8.57, 5.323, 24.511], [4.761, 5.32, 22.984], [4.128, 5.24, 18.799], [6.132, 1.823, 24.455], [4.906, 8.836, 20.827], [2.84, 3.82, 19.553], [9.35, 5.395, 18.959], [7.467, 1.468, 19.898], [8.9, 0.07, 22.702], [0.926, 0.07, 22.512], [6.175, 0.07, 22.502], [8.745, 8.76, 19.344], [10.012, 5.324, 22.987], [9.907, 10.468, 19.103], [5.808, 6.889, 13.969], [10.338, 7.348, 18.746], [1.013, 2.961, 16.387], [2.737, 6.141, 15.402], [3.646, 8.656, 18.217], [9.148, 7.782, 15.097], [2.609, 6.478, 19.299], [9.774, 1.702, 13.964], [7.863, 2.477, 17.289], [4.83, 3.127, 15.64], [8.724, 5.08, 17.108], [0.274, 9.547, 16.62], [7.008, 6.837, 15.893], [2.254, 7.91, 16.317], [4.863, 5.816, 12.757], [5.23, 3.421, 18.646], [7.573, 8.949, 20.99], [5.07, 0.501, 18.379], [0.088, 3.61, 18.655], [7.724, 1.511, 13.955], [4.101, 5.443, 16.785]]}, "structure_after_r2SCAN": {"cell_angstrom": [10.5, 10.5, 30.0], "elements": "O O O O Si O Si O O O O O Si O O Si Si Si O Si Si O O O Si O Si O O Si O O O Si O O O O O Si Si O O Si O O O O O Si Si O O O O O O Si Si O Si O O O Si Si O O Si O O Si O O Hf Hf O O O O O O O O O Hf Hf O Hf O Hf Hf Hf Hf O O Hf O Hf O O O O O O O O Hf Hf O Hf Hf Hf O O O Hf O O O O O O Hf O Hf O O O O O O Hf Hf O O O Hf O O O O Hf Hf O O O Zr Zr Ac O O Zr O Ac O Ac Ac O Zr O O O O O O", "tags": "1011000011011110101110010000111011011111000100010111010000001110010100101121121211222112121112222122121112122222112222212112111112122121111222121111111111111111111111", "positions_angstrom": [[3.486, 8.889, 9.802], [8.443, 6.073, 8.026], [6.335, 4.3, 12.414], [7.34, 1.523, 11.112], [9.724, 2.888, 8.508], [2.887, 0.908, 8.212], [4.263, 3.494, 7.18], [10.034, 6.24, 6.016], [0.887, 9.371, 10.204], [6.858, 3.983, 15.472], [4.219, 4.968, 6.513], [9.633, 6.658, 10.417], [3.635, 1.656, 9.439], [4.782, 6.679, 10.836], [8.609, 5.746, 12.649], [7.697, 0.242, 6.037], [6.579, 0.219, 13.887], [8.454, 5.959, 6.393], [5.08, 1.27, 10.011], [8.796, 8.762, 13.971], [2.007, 7.455, 12.207], [3.634, 6.554, 8.375], [2.22, 6.694, 6.21], [9.926, 0.984, 11.979], [1.938, 1.7, 7.126], [7.77, 4.581, 5.803], [6.352, 8.117, 6.297], [4.83, 7.526, 6.153], [7.736, 4.895, 10.295], [6.16, 0.48, 10.916], [8.898, 3.285, 12.026], [3.028, 2.708, 6.424], [8.918, 8.858, 9.21], [8.958, 5.54, 9.444], [8.655, 2.882, 7.32], [9.333, 1.87, 9.647], [2.951, 6.774, 13.319], [2.25, 6.823, 10.719], [2.716, 0.89, 10.65], [8.886, 1.881, 11.168], [7.491, 9.409, 8.68], [9.236, 10.458, 5.594], [0.541, 7.594, 8.111], [2.397, 9.771, 10.681], [6.641, 9.567, 5.565], [3.904, 3.24, 8.772], [10.012, 4.357, 9.142], [6.654, 9.734, 10.032], [6.643, 8.289, 7.88], [3.614, 7.224, 9.87], [7.818, 4.526, 11.888], [9.463, 3.052, 15.242], [7.672, 0.173, 7.671], [2.36, 9.067, 12.168], [0.144, 10.117, 7.878], [0.609, 8.67, 5.71], [5.844, 3.1, 7.009], [0.024, 8.908, 8.959], [0.727, 7.261, 6.511], [7.322, 1.73, 5.485], [9.51, 6.94, 12.012], [7.279, 9.292, 14.337], [0.496, 7.055, 12.639], [1.306, 0.767, 5.953], [0.179, 10.134, 6.248], [8.18, 3.399, 16.171], [0.671, 2.4, 7.926], [8.801, 8.352, 12.4], [3.73, 6.478, 6.777], [7.495, 7.1, 5.751], [5.748, 0.098, 12.471], [7.357, 3.101, 6.392], [7.974, 6.413, 19.355], [3.83, 4.505, 13.989], [7.439, 6.689, 23.939], [1.126, 3.07, 20.313], [2.892, 2.228, 17.034], [8.586, 1.44, 24.367], [5.349, 4.885, 20.58], [8.913, 3.191, 22.554], [10.228, 1.552, 20.612], [0.092, 4.959, 20.614], [3.336, 4.936, 24.365], [0.939, 3.187, 22.361], [0.9, 8.439, 24.32], [1.08, -0.33, 20.167], [9.197, 1.606, 18.654], [8.588, 8.438, 24.367], [6.355, 2.959, 20.15], [6.187, 3.192, 22.354], [6.511, 9.892, 16.888], [3.532, 1.49, 18.817], [1.123, 6.884, 20.245], [7.439, 3.189, 23.941], [3.342, 8.443, 24.364], [6.146, 8.441, 24.308], [4.778, 8.442, 22.834], [2.249, 1.32, 20.452], [10.03, 8.44, 22.845], [3.341, 1.44, 24.363], [8.374, 9.037, 17.116], [3.658, 3.189, 22.546], [9.835, 9.974, 14.341], [1.319, 4.627, 15.803], [2.208, 8.528, 20.23], [3.662, 6.69, 22.554], [1.185, 1.708, 14.631], [4.778, 1.441, 22.834], [7.442, -0.312, 23.94], [0.897, 1.441, 24.322], [10.03, 1.44, 22.846], [2.192, 3.188, 23.944], [6.169, 10.108, 20.241], [10.223, 8.407, 20.763], [8.911, 6.693, 22.549], [6.141, 4.94, 24.311], [2.192, 6.689, 23.945], [6.188, 6.688, 22.352], [0.94, 6.692, 22.36], [5.337, 6.483, 18.54], [3.661, -0.308, 22.547], [5.478, 8.429, 16.376], [5.0, 1.402, 20.672], [2.196, -0.311, 23.946], [10.346, 1.144, 17.017], [6.246, 6.937, 20.256], [8.17, 3.594, 19.612], [2.208, -0.125, 18.392], [5.685, 0.543, 15.222], [0.894, 4.944, 24.312], [6.654, 8.815, 18.735], [8.584, 4.942, 24.364], [4.775, 4.939, 22.836], [4.126, 4.868, 18.649], [6.146, 1.442, 24.308], [4.909, 8.45, 20.698], [2.849, 3.46, 19.451], [9.347, 5.036, 18.838], [7.454, 1.096, 19.732], [8.914, -0.311, 22.554], [0.94, -0.312, 22.365], [6.189, -0.311, 22.354], [8.736, 8.398, 19.191], [10.026, 4.943, 22.84], [9.904, 10.103, 18.949], [5.829, 6.72, 13.909], [10.344, 6.971, 18.612], [1.0, 2.694, 16.301], [2.687, 5.865, 15.263], [3.674, 8.301, 18.105], [9.163, 7.575, 14.972], [2.627, 6.112, 19.194], [9.814, 1.473, 13.884], [7.857, 2.142, 17.171], [4.733, 2.892, 15.424], [8.683, 4.743, 17.014], [0.3, 9.202, 16.47], [7.046, 6.562, 15.843], [2.228, 7.599, 16.22], [4.867, 5.722, 12.664], [5.233, 3.06, 18.503], [7.574, 8.586, 20.846], [5.054, 0.136, 18.293], [0.097, 3.259, 18.51], [7.757, 1.301, 13.865], [4.03, 5.116, 16.654]]}, "run_times": ["melt and quench of 2 cells with the learned potential PET-MAD, 64 runs (166 atoms): 3,029 to 5,940 s each on 4 vCPUs (AMD EPYC, Intel Xeon).", "r²SCAN relaxation, 128 runs (166 atoms): 300 to 3,095 s each on 16 vCPUs (AMD EPYC, Intel Xeon).", "HSE06 single point, 4 runs (166 atoms): 790 to 1,558 s each on 16 vCPUs (AMD EPYC, Intel Xeon)."]}